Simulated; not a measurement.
{"formula": "TiPd15Sn4", "space_group": "P4/mmm", "property": "orbital make-up of the electronic states", "method": {"name": "r²SCAN, with Löwdin's projections of the states", "program": "our DFT code", "known_error": "In our tests on 61 crystals, our DFT code and VASP agreed within 0.05 eV on a centre and 1 point on a share nine times in ten, but another choice of orbitals often changes a share by 10 to 60% of itself, and typically moves a centre by 0.1 eV, or by 0.3 for an early metal's d and 0.7 for a metal's p."}, "notes": ["Our DFT code projects the states on free atoms' orbitals, made orthogonal by Löwdin's method, and our own script averages over energy, so counts and shares are approximate.", "A shell's centre is the mean energy of the middle 80% of its filled states, over all its element's atoms, and its marks are the means around their 10% and 90% points. Its count includes its share of the bonds, so a formally empty shell has one too.", "Energies are from the Fermi level, and states are counted down to −12 eV, or −17 for Ti 3d, Sn 5s and Sn 5p. A shell may have gaps between its marks, so its centre is a mean and needn't be a level. Weight in a distant band can pull a mark far out, and the centre too.", "Densities of states are of both spins, and are converged to about 5%, except beside narrow peaks and in dips. Those at the Fermi level are averaged over about 0.1 eV, so beside a steep edge they take in its tail.", "The rest of the states lies in shells that aren't named, such as most elements' outer s, or in no orbital, as between the atoms. Most metals' empty p shells aren't projected on, so their neighbours' counts and shares take in part of that weight.", "These states are calculated without spin–orbit coupling, which would split Sn 5p."], "values": {"filled_shells": {"Ti 3d": {"electrons_per_atom": 2.6, "centre_eV": -2.64, "lower_mark_eV": -4.9, "upper_mark_eV": -0.7}, "Pd 4d": {"electrons_per_atom": 9.3, "centre_eV": -2.97, "lower_mark_eV": -4.9, "upper_mark_eV": -1.1}, "Sn 5s": {"electrons_per_atom": 1.4, "centre_eV": -7.7, "lower_mark_eV": -9.7, "upper_mark_eV": -1.1}, "Sn 5p": {"electrons_per_atom": 2.4, "centre_eV": -4.39, "lower_mark_eV": -6.0, "upper_mark_eV": -1.5}}, "states_at_the_fermi_level_per_eV_per_atom": 0.2, "mean_states_per_eV_per_atom_in_ranges_from_the_fermi_level": {"−1.5 to 0 eV": 0.87, "−0.3 to 0 eV": 0.23, "0 to 0.3 eV": 0.16, "0 to 1.5 eV": 0.53}, "shares_at_the_fermi_level_percent": {"Pd 4d": 39, "Sn 5p": 23, "Ti 3d": 13, "Sn 5s": 4, "the rest": 21}, "states_at_the_fermi_level_per_eV_per_atom_of_its_element": {"Ti 3d": 0.52, "Pd 4d": 0.1, "Sn 5s": 0.04, "Sn 5p": 0.23}}, "structure": {"cell": {"a": 3.981, "c": 19.89}, "sites": [["Ti", "1a", 0, 0, 0], ["Pd", "1c", 0.5, 0.5, 0], ["Pd", "2e", 0, 0.5, 0.5], ["Pd", "2h", 0.5, 0.5, 0.1959], ["Pd", "2h", 0.5, 0.5, 0.3984], ["Pd", "4i", 0, 0.5, 0.094], ["Pd", "4i", 0, 0.5, 0.2974], ["Sn", "2g", 0, 0, 0.1977], ["Sn", "2g", 0, 0, 0.3994]], "relaxed_in": "r²SCAN", "starting_structure": "a calculated one from the Alexandria database"}, "ground_state": {"method": "r²SCAN", "program": "our DFT code", "energy_above_hull_meV_per_atom": 0, "magnetic_order": "none"}, "notes_on_the_results": {"notes": ["Within 1.5 eV of the Fermi level the density of states, per eV and atom and averaged over about 0.1 eV, is highest (1.82) at the lower end of that range. Within 1.5 eV of the Fermi level it is lowest (0.15) at +0.20 eV."]}, "run_times": {"this_property": ["Our DFT code, r²SCAN single point with density of states (20 atoms, 243 k-points, 1,156-point k-mesh for the density of states): 1.8 min on 16 vCPUs (Intel Xeon)."]}}